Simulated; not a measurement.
{"formula": "Ag2CuF4", "space_group": "I4/mmm", "property": "magnetic ordering temperature, exchange couplings and magnons", "method": {"name": "r²SCAN+U (U = 3 eV on Cu) fit to collinear orders' energies, with a classical Monte Carlo", "program": "The DFT code and UppASD 6.0.2", "known_error": "Our tests had too few crystals with such spins to give its error."}, "notes": ["The couplings are from the energies of collinear orders, with the relaxed crystal held. 14 runs were made, in cells of up to 28 atoms. The k-meshes have 24 to 60 points.", "The Curie–Weiss temperature is much rougher than an ordering temperature, and can have the wrong sign where couplings compete.", "With the same couplings, quantum spins S would have mean-field and Curie–Weiss temperatures (S + 1)/S times as large as these classical ones.", "With a U the couplings and magnons may still be too strong. Classical spins order too low, which can hide that in the temperature.", "The remaining notes are on the crystal's structure and ground state.", "In our tests on five chlorides and bromides, the gap in r²SCAN with a U was up to 1.5 eV too narrow. We have tested no fluoride, whose gap may be several eV too narrow.", "r²SCAN+U can choose the wrong magnetic order, or give one to a crystal that really has none.", "Where Cu is beyond divalent, the gap and the moments can be false: r²SCAN with a U gave both to LaCuO₃, whose films are paramagnetic metals (Wang et al., arXiv:2504.07369, 2025)."], "caution": "Some of these results are doubtful; see the notes after them.", "values": {"neel_temperature_K": null}, "structure": {"cell": {"a": 4.101, "c": 11.484}, "sites": [["Ag", "4e", 0, 0, 0.3619], ["Cu", "2a", 0, 0, 0], ["F", "4c", 0, 0.5, 0], ["F", "4e", 0, 0, 0.1646]], "relaxed_in": "r²SCAN+U (U = 3 eV on Cu)", "starting_structure": "a calculated one from the Alexandria database"}, "ground_state": {"method": "r²SCAN+U", "program": "dft", "energy_above_hull_meV_per_atom": 57, "magnetic_order": "antiferromagnetic"}, "notes_on_the_results": {"notes": ["Without a U, this fit gave KCuF₃ five times its measured temperature, so with spins on Cu none of the figures below is given as a value.", "They are fitted to E = −Σ J e·e over pairs of unit vectors, so a positive J favours parallel spins. There are 4 couplings, out to 8.2 Å, which take in those of longer bonds. The fit misses the energies by 0.01 meV per spin, where those energies span 6.7 meV per spin. The spins are Cu 1.0 μB, by the orders' net moments.", "The chief couplings in meV, each with the first atom's number of such neighbours and how their spins lie: Cu–Cu −1.66 (4 at 4.10 Å, opposed), −0.38 (4 at 5.80 Å, parallel), +0.02 (8 at 6.43 Å, half opposed), −0.01 (4 at 8.20 Å, parallel).", "All of one atom's couplings add up to: Cu +5.08 meV. In such a sum each counts as positive where it favours this order. In the model, parallel spins lie 6.5 meV per spin above this order, with the structure held.", "In the model this order is stable against every small turn, so no spiral, canting or other order lies lower.", "In a classical Monte Carlo (UppASD) it orders at 6.4 K, against 20 K in mean field. In one direction its order has next to no stiffness, since its layers or chains are hardly coupled or since couplings cancel, and a lone layer or chain of such spins never quite orders. So the Monte Carlo's figure is only an estimate: the temperature at which the order spreads across the finite sample that was simulated, or across one of its layers. Whether and where the real crystal orders would depend on its anisotropy and on quantum fluctuations, which are left out. The Curie–Weiss temperature is −31 K for these classical spins.", "Magnons, by UppASD's linear spin-wave theory without anisotropy: their band is 10 meV wide, and long waves travel at 4.2 km/s in the fastest direction. The long waves' speed in the slowest direction couldn't be settled.", "The remaining notes are on the crystal's structure and ground state.", "The crystal lies 57 meV per atom above another structure of this formula, one from our own calculations in space group P2_1/c."]}, "run_times": {"this_property": ["r²SCAN+U single point, 10 runs (spin-polarised): from 11 s (14 atoms, 50 k-points) to 48 s (28 atoms, 24 k-points) on 4 vCPUs (AMD EPYC), summing to 3.9 min.", "r²SCAN+U single point, 4 runs (28 atoms, spin-polarised): from 12 s (36 k-points) to 18 s (24 k-points) on 16 vCPUs (AMD EPYC), summing to 61 s.", "UppASD, classical Heisenberg Monte Carlo temperature scan with the model's ground state and spin waves (2 spins and 20 couplings per cell, supercells of some thousands of spins): 31 s on 16 vCPUs (AMD EPYC).", "Together these used 40 vCPU-minutes."]}}